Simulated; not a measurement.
{"formula": "ZnSnP2", "space_group": "I-42d", "property": "point defect", "of": {"defect": "Mn on Sn's site"}, "method": {"name": "HSE06 supercell at one k-point, with the atoms held where r²SCAN left them after a search in PBEsol, and corrected for its size", "program": "VASP 6.6.1, with our DFT code for the band gap and the permittivities, and pydefect 0.10.1 for the correction", "known_error": "Twelve levels of V to Ni in five semiconductors, none an oxide or halide, lay 0.2 eV too near the valence band on average and up to 0.75."}, "notes": ["Charges from +3 to −3 were calculated, in a supercell of 48 atoms whose images lie 10.6 Å apart. There, at one mean-value k-point, away from Γ, VASP relaxed 33 defect structures with PBEsol, and then, with r²SCAN, the best at each charge that the defect held. A relaxation stops, often at its first step in the second functional, once it is predicted to gain under 4 meV more in the first or 8 meV in the second, and that gain is counted. One that runs out of steps may have up to 50 meV left. The size correction (after Kumagai and Oba) uses a static permittivity of 12.7 to 13.0 by axis.", "Where Mn has a partly filled d or f shell, its levels are less sure, since its structures and spins are r²SCAN's, and a hybrid too can misplace such a shell.", "Only the nearest neighbours are listed, so longer bonds may be left out.", "The remaining notes are on the crystal's structure and ground state.", "The gap in r²SCAN is typically 20 to 30% too narrow, by our tests."], "structure": {"cell": {"a": 5.65, "c": 11.325}, "sites": [["Zn", "4a", 0, 0, 0], ["Sn", "4b", 0, 0, 0.5], ["P", "8d", 0.2283, 0.25, 0.125]], "relaxed_in": "r²SCAN", "starting_structure": "a calculated one from the Materials Project"}, "values": {"host_band_gap_eV": 1.67, "stable_charges": [0, -1, -2], "transition_levels": [{"charges": "0/-1", "above_valence_band_eV": 0.27, "below_conduction_band_eV": 1.41}, {"charges": "-1/-2", "above_valence_band_eV": 0.71, "below_conduction_band_eV": 0.97}]}, "ground_state": {"method": "r²SCAN", "program": "our DFT code", "energy_above_hull_meV_per_atom": 0, "magnetic_order": "none"}, "notes_on_the_results": {"notes": ["VASP then ran HSE06 on four of the defect's structures and on the perfect cell, with the atoms held. Those are the states that were stable in r²SCAN or might become so, and the hybrid hasn't tested any other charge. The valence-band top is the perfect cell's highest level, moved by r²SCAN's step from its k-point to the true top, and the gap of 1.7 eV is HSE06's by our DFT code. These values leave out spin–orbit coupling, which narrows the ground state's gap by 0.02 eV.", "As the Fermi level rises through the gap, the defect's charge goes from 0 to −1, then −2. (0/−1) lies 0.27 eV above the valence-band top and 1.41 eV below the conduction-band bottom. (−1/−2) lies 0.71 eV above the valence-band top and 0.97 eV below the conduction-band bottom. No positive state was found to be stable in the gap (though the crossing (+1/0) lies only 0.26 eV inside the valence band).", "Counting from the valence-band top, the study from r²SCAN's energies, in the same gap, has (+1/0) at 0.03 eV; (0/−1) at 0.45 eV; (−1/−2) at 0.91 eV.", "At a charge of 0, with three unpaired electrons and 82% of the atoms' spin on one Mn, it has 4 P at 2.37 Å, where Sn had 4 P at 2.52 Å. At a charge of −1, with four unpaired electrons and 89% of the atoms' spin on one Mn, it has 4 P at 2.39 Å, where Sn had 4 P at 2.52 Å. At a charge of −2, with five unpaired electrons and 95% of the atoms' spin on one Mn, it has 4 P at 2.42 Å, where Sn had 4 P at 2.52 Å."]}, "run_times": {"this_property": ["Our DFT code, r²SCAN single point (8 atoms, 75 k-points): 4 s on 4 vCPUs (AMD EPYC 9R45).", "Our DFT code, HSE06 single point with band energies (8 atoms, 75 k-points, bands at 2 k-points): 29 s on 16 vCPUs (AMD EPYC).", "Our DFT code, r²SCAN single point with band energies (8 atoms, 5×5×5 k-mesh, bands at 4 k-points): 10 s on 4 vCPUs (AMD EPYC).", "Our DFT code, r²SCAN DFPT Γ-point phonons, permittivity and Born charges with their ground state (8 atoms, 147 k-points, 8×8×8 k-mesh for the density and further k-points of its own for the field's response): 30 s on 16 vCPUs (AMD EPYC).", "pydefect, finite-size charge corrections, 37 runs: 2 to 3 s each on 4 vCPUs (AMD EPYC), summing to 94 s.", "Its runs, timed or not, include those on the perfect crystal, and the semilocal search for the defect's structures."]}}